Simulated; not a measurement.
{"formula": "Sc2TeSe2", "space_group": "Immm", "property": "point defect", "of": {"defect": "interstitial Se"}, "method": {"name": "r²SCAN+rVV10 supercell at one k-point, searched from several starting structures in PBEsol, corrected for its size, and set against HSE06's band edges", "program": "VASP 6.6.1, with our DFT code for the band edges and the permittivity, and pydefect 0.10.1 for the correction"}, "notes": ["Charges from 0 to −2 were calculated, in a supercell of 50 atoms whose images lie 11.4 Å apart. There, at one mean-value k-point, away from Γ, VASP relaxed ten defect structures with PBEsol, and then, with r²SCAN+rVV10, the best at each charge that the defect held. A relaxation stops, often at its first step in the second functional, once it is predicted to gain under 4 meV more in the first or 8 meV in the second, and that gain is counted. One that runs out of steps may have up to 50 meV left. The size correction (after Kumagai and Oba) uses a static permittivity of 17 to 25 by axis.", "The remaining notes are on the crystal's structure and ground state.", "Without spin–orbit coupling, a narrow gap in r²SCAN+rVV10 of a compound of Sb, Te, Hg or Tl can be too wide as well as too narrow.", "With spin–orbit coupling a gap in r²SCAN+rVV10 is usually too narrow, so it needn't be nearer the real one than the gap without."], "caution": "Some of these results are doubtful; see the notes after them.", "values": {"host_band_gap_eV": 1.34, "stable_charges": [0, -1, -2], "further_charges_may_be_stable": true, "transition_levels": [{"charges": "0/-1", "above_valence_band_eV": 1.16, "below_conduction_band_eV": 0.18}, {"charges": "-1/-2", "above_valence_band_eV": 1.24, "below_conduction_band_eV": 0.09}], "formation_energy_with_fermi_level_at_valence_band_top_eV": {"0": 1.26, "-1": 2.42, "-2": 3.66}, "formation_energy_with_fermi_level_in_mid_gap_eV": 1.26, "growth_for_these_energies": {"favours_the_defect": "most", "chemical_potentials_from_elements_at_0_K_eV": {"Se": -0.89}, "in_equilibrium_with": ["the phases into which the crystal would decompose, in its place", "elemental Te", "solid Sc₂Se₃ from the Materials Project", "solid Sc₂Te₃ from the Materials Project"]}, "opposite_growth": {"chemical_potentials_from_elements_at_0_K_eV": {"Se": -1.92}, "in_equilibrium_with": ["the phases into which the crystal would decompose, in its place", "solid Sc₂Se₃ from the Materials Project", "solid Sc₃Se₄ (structure by analogy)"], "adds_to_formation_energy_eV": 1.03}, "unpaired_electrons": {"0": 0, "-1": 1, "-2": 0}, "capture_of_a_carrier": {"charge_before": -1, "captures": "hole", "zero_phonon_line_eV": 1.16, "relaxation_energy_eV": 0.56, "mean_phonon_energy_meV": 20, "huang_rhys_factor": 28.7, "classical_barrier_to_nonradiative_capture_eV": 0.16, "emission_peak_if_radiative_eV": 0.6, "emission_width_at_300_K_eV": 0.41}}, "structure": {"cell": {"a": 3.96, "b": 5.354, "c": 12.522}, "sites": [["Sc", "4i", 0, 0, 0.1687], ["Te", "2b", 0, 0.5, 0.5], ["Se", "4j", 0.5, 0, 0.3142]], "relaxed_in": "r²SCAN+rVV10", "starting_structure": "a calculated one, made by putting other elements into a structure from the Materials Project or the Crystallography Open Database and relaxing it with the learned potential PET-OMat"}, "ground_state": {"method": "r²SCAN+rVV10", "program": "our DFT code", "energy_above_hull_meV_per_atom": 33, "magnetic_order": "none"}, "notes_on_the_results": {"notes": ["Aligned by the mean electrostatic potential, HSE06's valence-band top lies 0.16 eV below r²SCAN+rVV10's, and its conduction-band bottom 0.26 eV above r²SCAN+rVV10's, whose gap is 0.91 eV with the supercell's settings. These values leave out spin–orbit coupling, which narrows the ground state's gap by 0.15 eV. Unless it is said below, a deep level stays put while those edges move, so its depth changes by that edge's shift.", "At a charge of −2, it has 4 Sc at 2.84 to 2.90 Å, 1 Te at 3.11 Å and 4 Se at 3.33 to 3.36 Å, and one Te atom has moved 1.6 Å away from it. At a charge of −1, with one unpaired electron and 60% of the atoms' spin on one Te and one Se, it has 1 Te at 2.83 Å, 4 Sc at 2.88 to 2.92 Å and 4 Se at 3.39 Å, and one Te atom has moved 1.5 Å away from it. At a charge of 0, it has 1 Te at 2.62 Å and 4 Sc at 2.89 to 2.93 Å, and one Te atom has moved 1.5 Å away from it.", "These energies put the crystal 33 meV per atom above its competing phases of other formulas, so it is taken as level with them, which narrows the chemical potentials' range or fixes them. From its element at 0 K, whatever else that would form, it costs 0.89 eV less.", "At a charge of −1 the defect can capture a hole from the valence-band top, which frees 1.16 eV. The atoms then move, by 6.6 amu^½ Å in mass-weighted distance, and give 0.56 eV to phonons, so the emission peaks at 0.60 eV. Of that relaxation, 0.10 eV is the correction for the cell's size, mostly for the ions' polarisation beyond it. The motion and its forces are only those within the cell. By the forces that set off that motion, the phonons' mean energy is 20 meV, and so the Huang–Rhys factor is 29. That makes the band 0.25 eV wide at half its height in the cold, and 0.41 eV at 300 K. The two states' parabolas cross 0.16 eV up, which is the classical barrier to capture without light. Any error in HSE06's gap passes into these energies. Stiff modes rule the phonons' mean energy, so the Huang–Rhys factor is a lower bound. In our tests in GaN, this method's emission peaks were 0.15 to 0.9 eV too low.", "No run was made at a positive charge, since the search stops where PBEsol shows no level of the defect's own for more holes, so such a state isn't ruled out. That near the conduction-band bottom, and at so high a charge, (−1/−2) may not lie in the gap at all, given the error of the correction for the cell's size. Not every starting structure settled in the search for a distortion that traps a hole at a charge of −2, so a lower state at a charge of −1 may have been missed.", "These further numbers aren't settled. At a charge of −1 the search for a trapped hole found one that is bound by 1.21 eV, but its level reached the gap's other edge, where this method can't follow it.", "The level (0/−1) lies inside r²SCAN's own conduction band, and would leave the gap if it moved with that edge to HSE06's. The level (−1/−2) lies inside r²SCAN's own conduction band, and would leave the gap if it moved with that edge to HSE06's. The charge −1 is stable by only 0.04 eV, which is within this method's error, so it may not be stable at all. Each charge's spin was chosen at a k-point that splits degenerate levels, and in PBEsol unless another came close there, so a higher one may be the true one. Only its likeliest places were calculated, so a lower one may have been missed. Only the nearest neighbours are listed, so longer bonds may be left out."], "on_the_method": {"known_error": "This sort of defect wasn't checked systematically, but donors' levels deeper than 0.1 eV were 0.4 eV from measured ones on average, and anion vacancies' 0.6 eV; formation energies were 0.5 eV off for Schottky and Frenkel pairs, nearly all in halides, and a like calculation of neutral oxygen vacancies was 0.8 eV off."}}, "run_times": {"this_property": ["Our DFT code, r²SCAN single point, 2 runs (5 atoms): 7 s (72 k-points) and 12 s (320 k-points) on 4 vCPUs (AMD EPYC).", "Our DFT code, r²SCAN single point with band energies, 2 runs (5 atoms, 72 k-points): 8 s (bands at 28 k-points) and 10 s (bands at 78 k-points) on 4 vCPUs (AMD EPYC).", "Our DFT code, HSE06 single point with band energies (5 atoms, 135 k-points, bands at 6 k-points): 76 s on 16 vCPUs (AMD EPYC).", "Our DFT code, r²SCAN single point with band energies (5 atoms, 144 k-points, bands at 4 k-points): 7 s on 4 vCPUs (AMD EPYC).", "Our DFT code, r²SCAN DFPT Γ-point phonons, permittivity and Born charges with their ground state (5 atoms, 135 k-points, further k-points of its own for the field's response): 27 s on 16 vCPUs (AMD EPYC).", "pydefect, finite-size charge corrections, 18 runs: 2 to 5 s each on 4 vCPUs, summing to 50 s.", "Its runs, timed or not, include those on the perfect crystal, and any on an element, but not those behind its hull of competing phases."]}}